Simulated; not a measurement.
{"reaction": "[WO₃(OH)]⁻ + 2 H₂O + e⁻ ⇌ [WO(OH)₅]²⁻", "what": "Reduction of W(VI) with only water's ligands, at a net charge of −1, to W(V), with no proton", "about": "An equilibrium in water at 25 °C and infinite dilution, of the sort that decides what wet etches, cleans and polishes dissolve and keep in solution. A complex here has one central atom, and is given in its lowest form found, with whatever number of bound waters that has. Ions and ligands are crossed to fill series, so many of these species would really precipitate, polymerise or react further, or form too slowly to be seen, and none of that is considered.", "series": ["Reduction of M(VI) with only water's ligands, at a net charge of −1, to M(V), with no proton", "Reduction of W(VI) with only water's ligands, at a net charge of q, to W(V), with no proton"], "method": {"solvent": "There are two models of the water, both inside a continuum. The fuller one gives each solute 12 explicit outer waters, beyond any that are bound to its centre. The other has no outer waters. The continuum has no hydrogen bonds, and hydrates small or highly charged ions too weakly, so without outer waters a reaction that neutralises charge is often too favourable by many powers of ten.", "structures": "The learned potential OrbMol-v2, with a cheap continuum and corrections from DFT, searched the number of bound waters, the donors, the protons' places, the shape and the conformation. The lowest forms were then relaxed in B3LYP-D4 by PySCF, in C-PCM water with SMD's radii, with def2-SVP on H to F, def2-TZVP on heavier atoms (less the main groups' f functions), and diffuse functions on N, chalcogens and halogens. They were ranked by their free energy in ωB97M-V, the main method, less 8 kJ/mol for each bound water, which is our estimate of its gain from outer waters. The lowest was given outer waters, as were any close second and any likely form with one or two more bound waters, which may last only among outer ones. The lowest of those was then taken, by that method and the potential's vibrations, or by DFT's own where those were in doubt. It's used in every method. The model with no outer waters uses the form from which that cluster was begun, which needn't be its own lowest. Except under its clusters, a species is described below as it is with no outer waters.", "outer_waters": "The learned potential searched about 250 arrangements of the outer waters on that form, and B3LYP-D4 relaxed the whole of the likeliest cluster in which the solute keeps its protons and ligands. Its vibrations are from one-sided differences of DFT's forces, less the potential's estimate of their anharmonic error. A solute X has the chemical potential of X(H₂O)₁₂, less that of (H₂O)₁₂ at a twelfth of the liquid's concentration. One minimum so stands for the liquid's many arrangements. Bound waters may come off as it relaxes, which leaves more than 12 outer ones, and those further ones are subtracted at water's own chemical potential. The solute's conformation isn't searched again among the waters, so it may keep an inner hydrogen bond that they would really open. A free ligand, or an ion with only water's ligands, usually has the mean of two or three independent searches. Any CCSD(T) value with outer waters is ωB97M-V's, plus what CCSD(T) changes in the reaction without them, in which each proton is for this counted as H₃O⁺ less H₂O. There is none if a species has another form among the waters.", "free_energies": "All methods share the terms for nuclear motion: a rigid rotor with B3LYP-D4's unscaled harmonic vibrations, from differences of its forces, with Grimme's free-rotor entropy for modes under about 100 cm⁻¹. Small imaginary wavenumbers, which waters' nearly free turns often give, count as real. The terms include the spin's multiplicity and the symmetry number, which for a complex and its clusters is that of its donors on the nearest ideal polyhedron, halved if it's chiral and its ligand isn't. A linear complex has the whole molecule's, if that is larger. Other forms, conformers and orbital degeneracy aren't counted. Solutes are at 1 mol/L, and water is the pure liquid.", "stand_ins": "So it searched again, with a closed-shell element standing in for the centre, for the forms and outer waters of [WO₃(OH)]⁻, and for the forms and outer waters of [WO(OH)₅]²⁻. DFT relaxed both results with the real element, and the second was taken if it was clearly lower or a new form.", "energies": "Final energies are single points by PySCF, in the def2-TZVPD basis with density fitting, in SMD's continuum of water at 25 °C, with SMD18's radii for Br and I and at least 2 Å for each metal. Elements past Kr have def2's scalar-relativistic core potentials, and there is no other relativity, no spin–orbit coupling and no counterpoise correction. The second continuum is C-PCM, with 1.2 times the van der Waals radii (1.32 Å for H, and at least 2.4 Å for metals) and no surface tensions. The values in a vacuum are on the same structures. There most ions with two or more negative charges don't bind their last electrons, which only the basis holds in. Open shells are unrestricted. Several fillings of the centre's open shell were tried where its levels lie close.", "water": "With outer waters, a water molecule's chemical potential is the step from (H₂O)₁₂ to (H₂O)₁₃, by the means of about 16 searches of each. Without them, it's that of one molecule in the continuum, at 55.34 mol/L.", "protons": "With outer waters, the proton's chemical potential is calculated, as the step from (H₂O)₁₂ to H⁺(H₂O)₁₂. Without them it isn't calculated: its hydration free energy is −1112.5 kJ/mol, which Tissandier and colleagues derived from measurements (as given by Kelly, Cramer and Truhlar, J. Phys. Chem. B 111, 408).", "electrons": "The electron is at the standard hydrogen electrode, with H₂ gas at 1 bar calculated in the same method.", "properties": "Charges, spins and Wiberg's bond orders are of ωB97M-V's orbitals in SMD, in intrinsic atomic orbitals that are built on the free atoms' Hartree–Fock orbitals. The frontier levels are that calculation's too, where the lowest empty one is often a diffuse state, and the dipole is about the centre of mass.", "tests": "Of 464 species that were searched again with twice the starts, 13 came out over 14 kJ/mol lower with outer waters, which is 2.5 powers of ten in a constant, and 13 as much higher. The largest fall was 25 kJ/mol. Of 925 searches of outer waters on ions that had several, 1 ended over 25 kJ/mol above their middle one, or the lower of two. Such a stray is left out, but wouldn't be noticed in a complex with a ligand, which nearly always has only one. In 189 reactions with no outer waters, ωB97M-V/def2-QZVPPD was 2.9 kJ/mol from the main method on average (4.2% of their free energies' mean size). In 189 reactions with no outer waters, ωB97M-V by Psi4 was 0.9 kJ/mol from the main method on average (1.3% of their free energies' mean size).", "runs": "The runs below include those on rival forms, whose warnings needn't apply to the forms that are used."}, "results": [{"model": "with 12 outer waters", "equation": "[WO₃(OH)]⁻ + 2 H₂O + e⁻ ⇌ [WO(OH)₅]²⁻", "known_error": "Against 76 potentials that were measured, or follow from measured constants, ωB97M-V's values with 12 outer waters were 0.20 V off on average (34% of their mean size), with a mean error of +0.12. The other methods' average misses were: PBE0-D3(BJ) 0.19, r²SCAN-D4 0.31, CCSD(T) 0.08 (on 12). Between like-charged cases that differ only in the ion or the ligand, the 104 changes were off by 35% of their measured mean size, and 96% of the 83 of 0.2 V or more had the right sign. Within one oxidation state, the 46 changes were off by 14% of their measured mean size, and 100% of the 35 of 0.2 V or more had the right sign. The check of ωB97M-V, whose marks were 0.3 V, 50% and 85%, was passed. For the 4 with this case's charges, the mean error was +0.44. For the 47 with only water's ligands, the mean error was +0.14, with a standard deviation of 0.27. Too few have this ion to give an error for those.", "scatter": "Independent searches of one solute's outer waters scatter by about 6 kJ/mol, which here is a standard deviation of about 0.05 in the value.", "standard potential against the hydrogen electrode, in V": {"ωB97M-V": -1.05, "PBE0-D3(BJ)": -1.36, "r²SCAN-D4": -1.41}, "agreement": "The 3 methods agree in sign, and span 0.36, or 34% of ωB97M-V's value. They share the structures and the model of the water, whose errors aren't in that spread."}, {"model": "with no outer waters", "equation": "[WO₃(OH)]⁻ + 2 H₂O + e⁻ ⇌ [WO(OH)₅]²⁻", "known_error": "Against 76 potentials that were measured, or follow from measured constants, ωB97M-V's values with no outer waters were 0.47 V off on average (83% of their mean size), with a mean error of +0.43. The other methods' average misses were: PBE0-D3(BJ) 0.36, r²SCAN-D4 0.27, LC-ωPBE-D3(BJ) 0.44, CCSD(T) 0.29 (on 12). Between like-charged cases that differ only in the ion or the ligand, the 104 changes were off by 29% of their measured mean size, and 99% of the 83 of 0.2 V or more had the right sign. Within one oxidation state, the 46 changes were off by 18% of their measured mean size, and 100% of the 35 of 0.2 V or more had the right sign. The check of ωB97M-V, whose marks were 0.3 V, 50% and 85%, was missed. For the 4 with this case's charges, the mean error was +0.18. For the 47 with only water's ligands, the mean error was +0.43, with a standard deviation of 0.37. Too few have this ion to give an error for those.", "standard potential against the hydrogen electrode, in V": {"ωB97M-V": -1.57, "PBE0-D3(BJ)": -1.97, "r²SCAN-D4": -2.04, "LC-ωPBE-D3(BJ)": -1.69}, "agreement": "The 4 methods agree in sign, and span 0.47, or 30% of ωB97M-V's value. They share the structures and the model of the water, whose errors aren't in that spread.", "in_another_continuum": {"ωB97M-V in C-PCM": -1.69}}], "free_energy's_parts_kJ_per_mol, with H₂ as the reductant": {"ωB97M-V energy in a vacuum": 1799.2, "ωB97M-V SMD solvation": -570.7, "the protons' cited hydration": -1112.5, "B3LYP-D4 nuclear motion, with spin and symmetry": 35.2, "total with no outer waters": 151.2, "ωB97M-V change to the model with outer waters": -49.8, "total with 12 outer waters": 101.5}, "species": [{"species": "[WO₃(OH)]⁻", "spin": "singlet", "coordination_number": 4, "shape": "tetrahedral", "bonds_to_the_centre": [{"donor": "O", "B3LYP-D4_lengths_Å": [1.763, 1.764, 1.764], "ωB97M-V_bond_orders": [1.48, 1.46, 1.46]}, {"donor": "OH", "B3LYP-D4_lengths_Å": [1.92], "ωB97M-V_bond_orders": [0.77]}], "ωB97M-V_charges_e": {"W": 2.06, "O, on average": -0.88, "OH": -0.44}, "most_positive_proton": {"on": "O", "ωB97M-V_charge_e": 0.421, "B3LYP-D4_bond_length_Å": 0.972}, "ωB97M-V_levels_eV": {"highest filled": -10.281, "lowest empty": 0.87}, "ωB97M-V_dipole_D": 5.67, "ωB97M-V_SMD_solvation_energy_kJ_per_mol": -296.2, "B3LYP-D4_zero_point_energy_kJ_per_mol": 54.7, "symmetry_number": 3, "searched": {"relaxations by the learned potential": 528, "constitutions ranked by DFT": 26, "forms that DFT began to relax": 17}, "other_forms": [{"form": "[WO₂(OH)₃]⁻", "spin": "singlet", "shape": "trigonal bipyramidal", "donors": {"O": 2, "OH": 3}, "free_energy_above_it_with_no_outer_waters_kJ_per_mol": {"ωB97M-V": 18.7, "PBE0-D3(BJ)": 23.8, "r²SCAN-D4": 16.5, "LC-ωPBE-D3(BJ)": 19.2}}, {"form": "[WO₂(OH)₃(H₂O)]⁻", "spin": "singlet", "shape": "octahedral", "donors": {"O": 2, "OH": 3, "H₂O": 1}, "free_energy_above_it_with_no_outer_waters_kJ_per_mol": {"ωB97M-V": 30.1, "PBE0-D3(BJ)": 40.4, "r²SCAN-D4": 26.9, "LC-ωPBE-D3(BJ)": 34.2}}], "B3LYP-D4_harmonic_wavenumbers_cm⁻¹": "135 210 213 266 305 307 616 686 845 848 950 3773", "B3LYP-D4_atoms_Å": "W 0.000 0.000 0.000; O 1.142 -1.343 -0.068; O -0.997 -0.149 1.446; O -1.177 -0.019 -1.516; O 0.917 1.505 0.071; H -0.799 0.064 -2.407", "forms_compared_with_outer_waters": {"about": "Each is from its own search, and as DFT left it. Their free energies are by ωB97M-V and the learned potential's vibrations, and are unsure by about 10 kJ/mol. ", "forms": [{"form": "[WO₃(OH)]⁻", "spin": "singlet", "shape": "tetrahedral", "donors": {"O": 3, "OH": 1}, "free_energy_kJ_per_mol": 0}, {"form": "[WO₂(OH)₃(H₂O)]⁻", "spin": "singlet", "shape": "octahedral", "donors": {"O": 2, "OH": 3, "H₂O": 1}, "free_energy_kJ_per_mol": 12}]}, "its_clusters_with_outer_waters": [{"hydrogen_bonds_given_to_the_outer_waters": 1, "hydrogen_bonds_taken_from_them": 6, "ωB97M-V_charge_on_them_e": -0.22, "B3LYP-D4_bonds_to_the_centre_Å": {"O": [1.767, 1.769, 1.77], "OH": [1.892]}, "ωB97M-V_chemical_potential_less_that_with_no_outer_waters_kJ_per_mol": 5.7}, {"hydrogen_bonds_given_to_the_outer_waters": 1, "hydrogen_bonds_taken_from_them": 7, "ωB97M-V_charge_on_them_e": -0.25, "B3LYP-D4_bonds_to_the_centre_Å": {"O": [1.768, 1.771, 1.773], "OH": [1.878]}, "ωB97M-V_chemical_potential_less_that_with_no_outer_waters_kJ_per_mol": -3.4}], "the_first_cluster's_B3LYP-D4_atoms_Å": "W 0.000 0.000 0.000; O 1.045 -1.396 -0.298; O -0.681 -0.098 1.631; O -1.428 0.056 -1.239; O 0.972 1.470 -0.128; H -1.318 -0.276 -2.194; O -3.932 -0.640 -0.335; H -4.622 -0.402 -0.973; H -3.078 -0.368 -0.748; O -2.836 3.304 0.728; H -3.063 2.452 1.185; H -3.367 3.981 1.175; O 0.333 -2.941 -2.594; H 0.702 -2.411 -1.855; H -0.310 -3.533 -2.142; O -0.162 3.605 1.240; H -1.128 3.517 1.039; H 0.272 2.886 0.723; O -1.396 -4.411 -0.960; H -1.474 -5.367 -1.100; H -0.750 -4.299 -0.210; O -3.293 0.892 1.918; H -2.363 0.580 1.940; H -3.682 0.368 1.183; O -1.095 -0.900 -3.631; H -0.594 -1.716 -3.355; H -1.927 -1.221 -4.010; O -1.660 -2.569 2.552; H -1.351 -1.673 2.295; H -2.361 -2.785 1.890; O 0.329 -3.777 1.032; H 0.679 -2.972 0.590; H -0.330 -3.417 1.673; O -3.470 -3.230 0.553; H -2.827 -3.645 -0.063; H -3.680 -2.352 0.164; O 0.708 6.095 0.451; H 0.401 5.203 0.746; H 0.740 6.623 1.262; O 0.042 2.672 3.836; H -0.023 3.036 2.920; H 0.259 3.437 4.388"}, {"species": "[WO(OH)₅]²⁻", "spin": "doublet", "spins_tried": ["doublet"], "ωB97M-V_⟨S²⟩": 0.754, "coordination_number": 6, "shape": "octahedral", "opposite_each_other": ["O and OH", "OH and OH", "OH and OH"], "bonds_to_the_centre": [{"donor": "O", "B3LYP-D4_lengths_Å": [1.767], "ωB97M-V_bond_orders": [1.58]}, {"donor": "OH", "B3LYP-D4_lengths_Å": [2.022, 2.028, 2.039, 2.091, 2.126], "ωB97M-V_bond_orders": [0.61, 0.6, 0.59, 0.54, 0.45]}], "ωB97M-V_charges_e": {"W": 1.89, "OH, on average": -0.61, "O": -0.84}, "ωB97M-V_spin_on_the_centre": 0.94, "most_positive_proton": {"on": "O", "ωB97M-V_charge_e": 0.376, "B3LYP-D4_bond_length_Å": 0.969}, "ωB97M-V_levels_eV": {"highest filled": -6.751, "lowest empty": 0.975}, "ωB97M-V_dipole_D": 3.05, "ωB97M-V_SMD_solvation_energy_kJ_per_mol": -928.5, "B3LYP-D4_zero_point_energy_kJ_per_mol": 173.4, "symmetry_number": 4, "searched": {"relaxations by the learned potential": 528, "constitutions ranked by DFT": 21, "forms that DFT began to relax": 12}, "other_forms": [{"form": "[WO₂(OH)₃]²⁻", "spin": "doublet", "shape": "trigonal bipyramidal", "donors": {"OH": 3, "O": 2}, "free_energy_above_it_with_no_outer_waters_kJ_per_mol": {"ωB97M-V": 17.9, "PBE0-D3(BJ)": 8.3, "r²SCAN-D4": 13.3, "LC-ωPBE-D3(BJ)": 17.7}}], "B3LYP-D4_harmonic_wavenumbers_cm⁻¹": "130 135 174 177 200 216 225 228 254 264 282 306 322 344 390 448 468 501 547 635 707 736 742 758 857 3770 3774 3777 3814 3817", "B3LYP-D4_atoms_Å": "W 0.000 0.000 0.000; O -1.637 0.509 -1.072; O 1.603 -0.296 1.310; O -0.352 1.632 1.317; O 0.554 -1.419 -0.896; O -1.276 -0.964 1.264; O 0.994 1.432 -1.037; H 1.833 1.687 -0.624; H 1.592 0.409 1.972; H -0.876 1.355 2.081; H -1.458 1.165 -1.763; H -2.183 -1.002 0.923", "its_clusters_with_outer_waters": [{"hydrogen_bonds_given_to_the_outer_waters": 3, "hydrogen_bonds_taken_from_them": 10, "ωB97M-V_charge_on_them_e": -0.73, "B3LYP-D4_bonds_to_the_centre_Å": {"O": [1.757], "OH": [2.0, 2.031, 2.047, 2.061, 2.193]}, "ωB97M-V_chemical_potential_less_that_with_no_outer_waters_kJ_per_mol": -41.8}, {"hydrogen_bonds_given_to_the_outer_waters": 5, "hydrogen_bonds_taken_from_them": 10, "ωB97M-V_charge_on_them_e": -0.68, "B3LYP-D4_bonds_to_the_centre_Å": {"O": [1.772], "OH": [2.012, 2.039, 2.04, 2.047, 2.153]}, "ωB97M-V_chemical_potential_less_that_with_no_outer_waters_kJ_per_mol": -35.8}, {"hydrogen_bonds_given_to_the_outer_waters": 4, "hydrogen_bonds_taken_from_them": 9, "ωB97M-V_charge_on_them_e": -0.67, "B3LYP-D4_bonds_to_the_centre_Å": {"O": [1.764], "OH": [1.999, 2.019, 2.054, 2.095, 2.161]}, "ωB97M-V_chemical_potential_less_that_with_no_outer_waters_kJ_per_mol": -35.2}], "the_first_cluster's_B3LYP-D4_atoms_Å": "W 0.000 0.000 0.000; O -1.443 0.604 -1.246; O 1.362 -0.216 1.531; O -0.396 1.895 1.031; O 0.340 -1.563 -0.726; O -1.445 -0.674 1.284; O 1.365 1.111 -1.014; H 2.205 1.197 -0.527; H 0.944 -0.244 2.411; H -0.685 1.731 1.939; H -1.235 1.021 -2.112; H -2.357 -0.596 0.962; O 3.342 1.606 1.243; H 2.662 0.912 1.447; H 2.832 2.440 1.314; O 1.515 3.817 -1.526; H 1.543 4.061 -0.576; H 1.414 2.836 -1.472; O -2.255 3.487 0.008; H -2.296 4.244 0.611; H -1.560 2.876 0.404; O -0.987 -3.258 2.048; H -1.176 -2.331 1.751; H -1.853 -3.617 2.287; O -0.586 -0.185 3.788; H -0.611 -1.025 4.269; H -1.039 -0.375 2.926; O 1.577 0.858 -3.673; H 1.576 0.922 -2.679; H 2.277 1.461 -3.964; O -3.640 -0.822 -0.957; H -4.346 -0.552 -1.563; H -2.869 -0.210 -1.148; O -1.060 4.256 -2.374; H -1.549 4.011 -1.552; H -0.113 4.198 -2.094; O 1.470 3.734 1.249; H 1.237 4.335 1.971; H 0.729 3.046 1.205; O 3.030 -2.312 1.272; H 3.710 -2.175 1.947; H 2.412 -1.540 1.379; O -1.956 -3.029 -1.496; H -1.119 -2.583 -1.245; H -2.635 -2.336 -1.344; O -1.031 1.838 -3.739; H -0.083 1.585 -3.819; H -1.034 2.737 -3.330"}], "run_times": ["a search by a learned potential (OrbMol-v2, with a cheap continuum), with single points by B3LYP-D4 in C-PCM water in PySCF, 3 runs (3 to 15 atoms): 18 to 134 s each on 8 vCPUs (AMD EPYC, Intel Xeon).", "relaxation of the likeliest forms by B3LYP-D4 in C-PCM water, in PySCF, 2 runs (3 to 9 atoms): 17 to 151 s each on 4 vCPUs (AMD EPYC).", "a search by a learned potential (OrbMol-v2, with a cheap continuum), with single points and forces by B3LYP-D4 in C-PCM water in PySCF, 2 runs (12 to 15 atoms): 210 to 215 s each on 8 vCPUs (AMD EPYC, Intel Xeon).", "relaxation of the likeliest forms by B3LYP-D4 in C-PCM water, in PySCF, 5 runs (12 atoms): 144 to 561 s each on 8 vCPUs (AMD EPYC, Intel Xeon).", "a search by a learned potential (OrbMol-v2, with a cheap continuum and a closed-shell stand-in for the centre), with single points by B3LYP-D4 in C-PCM water in PySCF, 2 runs (15 atoms): 76 to 179 s each on 8 vCPUs (AMD EPYC).", "a search by a learned potential (OrbMol-v2, with a cheap continuum and a closed-shell stand-in for the centre), with single points and forces by B3LYP-D4 in C-PCM water in PySCF, 2 runs (15 atoms): 191 to 202 s each on 8 vCPUs (AMD EPYC).", "vibrations by B3LYP-D4 in C-PCM water, in PySCF, 6 runs (2 to 12 atoms): 5 to 345 s each on 4 vCPUs (AMD EPYC).", "def2-TZVPD single points in PySCF, in four functionals in SMD water, and in ωB97M-V also in C-PCM and a vacuum, 9 runs (2 to 12 atoms): 5 to 338 s each on 4 vCPUs (AMD EPYC).", "a search for forms with more bound waters by a learned potential (OrbMol-v2, with a cheap continuum), with single points by B3LYP-D4 in C-PCM water in PySCF (15 atoms): 35 s on 8 vCPUs (AMD EPYC).", "a search of outer waters by a learned potential (OrbMol-v2, with a cheap continuum), 7 runs (42 to 48 atoms): 516 to 1,289 s each on 32 vCPUs (AMD EPYC, Intel Xeon).", "relaxation with outer waters by B3LYP-D4 in C-PCM water, in PySCF, 14 runs (42 to 48 atoms): 523 to 2,640 s each on 16 vCPUs (AMD EPYC, Intel Xeon).", "a search of outer waters by a learned potential (OrbMol-v2, with a cheap continuum), with a closed-shell stand-in for the centre, 7 runs (42 to 48 atoms): 504 to 1,258 s each on 32 vCPUs (AMD EPYC, Intel Xeon).", "def2-TZVPD single points in PySCF, in three functionals in SMD water, 7 runs (42 to 48 atoms): 573 to 1,236 s each on 16 vCPUs (AMD EPYC, Intel Xeon).", "vibrations with outer waters by B3LYP-D4 in C-PCM water, in PySCF, 8 runs (42 to 48 atoms): 1,603 to 2,580 s each on 32 vCPUs (AMD EPYC, Intel Xeon).", "vibrations by B3LYP-D4 in C-PCM water, in PySCF (12 atoms): 142 s on 16 vCPUs (AMD EPYC).", "relaxation by B3LYP-D4 in C-PCM water, in PySCF (2 atoms): 17 s on 4 vCPUs (AMD EPYC)."]}